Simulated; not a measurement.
{"material": "amorphous SiO₂/largely crystalline HfO₂ with an oxide layer of 50% Dy and 50% Hg", "family": "dipole layers between amorphous silica and largely crystalline hafnia", "design": {"dopant": "Hg", "codopant": "Dy", "share": 50}, "added_cations_1e14_per_cm2": {"Dy": 3.63, "Hg": 3.63}, "method": "Learned potentials made this structure. NEP89 quenched the two films, and PET-MAD relaxed them, and then, with every mass set to 25 u, melted the middle of the stack at 5000 K, held it at 3200 K for 4.5 ps, cooled it to 1400 K in 9 ps and then to 100 K, and relaxed it. r²SCAN in our DFT code at 500 eV (PAW, Γ point, dipole correction) then relaxed it for up to 12 steps, towards 0.12 eV/Å. Atoms tagged 0 stayed where the potentials put them, and those tagged 2 moved as one body. The undoped stacks' and crystalline oxides' values were calculated beforehand in our DFT code, with the same PAW files. A threshold shift is the vacuum step of a blank, which is the same stack with a layer of HfO₂, less this stack's. The learned potential is poor for open 4f shells, so it melted Y in place of Dy, and only the DFT relaxation tells the two apart. There Dy is trivalent, with its 4f electrons held in the core, so their levels are left out of the gap.", "check_against_measurements": "This method missed its check: for six elements, differences between mean shifts were 0.32 V off, where 0.25 was allowed and predicting no change gives 0.44. That supports a large change's direction, and not its size. The other quantities are unchecked. Measured with Dy alone, in other stacks: about −0.25 V from a 1 nm cap, of which an unknown share reached the interface (Van Elshocht et al., Journal of Vacuum Science and Technology B 27, 209, 2009). No measured shift was compared for Hg.", "limits": "There is no silicon channel, gate metal or fixed charge, and the layer was put at the interface by hand. The potentials have no explicit long-range electrostatics. PET-MAD's energies favour large dipoles more than r²SCAN's do, so it probably exaggerates differences between layers. The slab's free faces can set its gap. The melt's height is fixed by an assumed volume for each oxide, which the added thickness mostly repeats.", "note": "This is one small glass. Its step scatters from glass to glass by 0.6 to 1.2 V, depending on the layer, so only the mean of many is a prediction. A state's shares are as our DFT code divides it among the atoms, and another division would give other shares.", "caution": "Some of these results are doubtful; see the notes after them.", "zero_of_the_shifts": "The blank only adds HfO₂ to HfO₂, which should shift nothing, yet its vacuum step lies 0.26 ± 0.05 V from that of the stack with no layer, for an unknown cause. So the zero of these shifts is unsure by about that much, and those from the blank were mostly more negative than the measured ones.", "left_out_of_the_mean_because": "the gap was under 0.2 eV", "r2SCAN": {"vacuum_step_hafnia_less_silica_eV": 0.599, "slab_gap_eV": 0.015, "highest_filled_state_shares": {"Si": 0.0, "O": 0.92, "Hf": 0.05, "Hg": 0.03, "Dy": 0.0}, "lowest_empty_state_shares": {"Si": 0.03, "O": 0.5, "Hf": 0.0, "Hg": 0.46, "Dy": 0.01}, "threshold_shift_V": -0.995, "largest_force_left_eV_per_angstrom": 1.524, "dopants": {"Dy": {"effective_coordination_number": 5.75, "oxygen_bond_angstrom": 2.294, "share_of_its_oxygens_on_Si": 0.63, "share_of_its_oxygens_on_Hf": 0.42}, "Hg": {"effective_coordination_number": 2.93, "oxygen_bond_angstrom": 2.205, "share_of_its_oxygens_on_Si": 0.73, "share_of_its_oxygens_on_Hf": 0.18}}, "Si_O_Si_bridges": 41, "oxygens_on_one_Si": 15, "O_O_bonds": 0}, "structure_from_the_learned_potentials": {"cell_angstrom": [10.5, 10.5, 30.0], "elements": "Si O O Si Si Si Si O O Si Si O Si O O O O O O Si O O Si O O O O Si O Si O Si O O O O O O Si O O O Si O Si O Si Si O Si O Si Si O O Si O O O O O O O Si O Si O O O O O O O O O O Hf O O O O O O Hf Hf O Hf Hf Hf Hf O Hf O O Hf Hf Hf O O O O O O Hf Hf O O O O O O O Hf O O Hf O O O O O Hf O Hf O O O O O O O Hf O Hf O Hf Hf O O O Hf O Hf Hf O Hg Hg Hg O O O Dy O O Dy Hg O O Dy Dy O O", "tags": "111001111100101010001101100110101000101010111000011100101001101101110101111211211211111112111211211121221121112122111221211122121221121121112211111111111111111111", "positions_angstrom": [[0.959, 1.043, 13.236], [1.536, 9.036, 10.98], [4.696, 1.006, 12.088], [3.596, 3.694, 6.663], [5.059, 10.08, 8.483], [4.342, 2.449, 16.832], [1.493, 3.978, 12.9], [10.338, 0.277, 12.385], [3.406, 8.818, 15.859], [2.49, 8.187, 11.979], [6.963, 6.134, 8.25], [6.933, 4.547, 8.541], [0.001, 9.594, 11.194], [4.485, 0.013, 5.272], [4.425, 4.715, 10.731], [4.47, 0.942, 7.787], [0.647, 2.65, 13.472], [0.477, 1.61, 7.93], [4.698, 9.013, 7.335], [1.615, 8.083, 7.122], [2.972, 3.329, 12.609], [10.323, 5.862, 9.39], [4.222, 6.594, 6.616], [5.884, 2.976, 16.957], [9.257, 3.576, 10.007], [10.227, 4.294, 7.272], [6.672, 10.283, 8.649], [4.847, 9.974, 11.524], [2.21, 0.939, 12.233], [5.058, 1.201, 6.269], [9.822, 5.758, 15.682], [3.952, 9.093, 5.871], [10.046, 10.349, 9.801], [4.401, 7.62, 5.335], [2.312, 8.982, 5.912], [0.42, 6.954, 7.049], [3.114, 6.825, 11.344], [8.428, 6.353, 7.548], [4.548, 3.43, 9.717], [5.656, 6.439, 7.358], [1.667, 7.823, 13.323], [4.059, 3.789, 8.21], [3.388, 1.951, 11.822], [3.475, 2.331, 10.273], [7.54, 3.446, 9.583], [4.502, 2.638, 5.819], [7.608, 0.792, 7.75], [0.862, 3.185, 7.747], [8.03, 2.126, 8.622], [7.233, 6.104, 11.216], [8.01, 0.934, 18.01], [0.136, 4.41, 10.076], [9.959, 5.845, 7.788], [2.048, 3.235, 6.647], [9.641, 8.438, 11.852], [10.395, 0.1, 8.184], [7.147, 6.825, 9.727], [1.39, 3.783, 9.174], [3.802, 5.15, 6.014], [4.452, 9.809, 9.948], [6.421, 9.618, 11.69], [8.996, 0.065, 7.321], [1.426, 5.061, 14.065], [4.358, 5.893, 11.858], [0.916, 9.347, 7.923], [8.814, 4.505, 15.923], [6.001, 2.705, 9.89], [8.329, 6.346, 12.371], [6.688, 1.162, 6.434], [0.703, 4.549, 11.599], [2.917, 7.122, 7.53], [7.26, 4.476, 11.017], [3.901, 5.277, 19.945], [2.361, 9.842, 18.135], [4.909, 0.32, 18.867], [6.635, 0.368, 24.728], [9.995, 0.772, 18.68], [9.563, 3.084, 15.854], [8.565, 6.144, 23.087], [1.404, 3.665, 20.115], [1.24, 0.544, 14.749], [9.829, 4.104, 22.346], [10.075, 9.945, 17.05], [6.793, 10.416, 19.776], [5.194, 7.013, 20.134], [8.262, 4.644, 17.47], [2.449, 8.49, 19.651], [7.568, 2.955, 18.621], [0.124, 2.598, 21.251], [5.163, 5.944, 23.597], [3.468, 7.678, 21.23], [5.462, 2.419, 21.784], [0.628, 8.378, 20.315], [3.476, 9.535, 23.555], [8.247, 9.127, 16.773], [10.23, 6.074, 21.662], [7.502, 7.722, 22.381], [3.15, 10.24, 20.613], [3.534, 3.005, 18.16], [5.868, 2.707, 13.838], [6.548, 4.945, 24.571], [6.471, 2.003, 20.003], [0.268, 7.645, 22.851], [5.395, 9.986, 23.537], [8.144, 6.092, 19.138], [8.914, 7.447, 17.637], [7.309, 2.81, 22.638], [7.598, 4.402, 19.969], [8.641, 8.394, 14.854], [6.368, 8.612, 20.789], [1.887, 2.607, 22.472], [1.421, 4.758, 17.087], [2.64, 0.679, 22.3], [5.961, 8.014, 23.707], [6.064, 6.24, 21.83], [0.244, 6.404, 17.528], [3.578, 3.204, 15.609], [6.281, 0.4, 21.92], [4.521, 4.231, 22.574], [3.987, 0.881, 16.639], [3.409, 6.675, 24.099], [2.798, 4.2, 21.42], [4.281, 8.122, 18.682], [1.592, 9.699, 16.28], [8.444, 9.401, 22.999], [9.788, 0.936, 22.442], [10.199, 5.766, 19.405], [8.8, 2.531, 24.677], [8.7, 7.271, 20.791], [1.736, 5.77, 22.065], [4.356, 1.421, 23.124], [2.867, 1.204, 19.104], [6.742, 9.12, 18.133], [8.077, 1.06, 23.558], [7.612, 4.666, 14.835], [10.09, 9.474, 21.723], [8.202, 4.187, 23.772], [8.907, 10.164, 20.088], [3.725, 2.274, 20.699], [6.27, 6.394, 18.668], [2.359, 7.803, 22.855], [1.354, 9.734, 22.603], [4.834, 9.527, 17.312], [3.162, 5.132, 18.068], [4.148, 5.771, 16.483], [7.758, 1.139, 11.602], [7.458, 8.822, 13.252], [6.148, 0.973, 14.745], [6.374, 9.753, 15.785], [9.419, 2.525, 19.491], [0.969, 0.913, 20.229], [5.378, 4.465, 15.02], [5.812, 6.615, 11.852], [3.836, 9.046, 12.376], [2.796, 6.789, 15.018], [7.945, 3.374, 13.0], [1.214, 1.511, 17.618], [4.181, 5.667, 13.483], [9.996, 7.02, 13.646], [1.207, 2.903, 15.923], [0.959, 7.796, 16.037], [2.041, 6.838, 18.4]]}, "structure_after_r2SCAN": {"cell_angstrom": [10.5, 10.5, 30.0], "elements": "Si O O Si Si Si Si O O Si Si O Si O O O O O O Si O O Si O O O O Si O Si O Si O O O O O O Si O O O Si O Si O Si Si O Si O Si Si O O Si O O O O O O O Si O Si O O O O O O O O O O Hf O O O O O O Hf Hf O Hf Hf Hf Hf O Hf O O Hf Hf Hf O O O O O O Hf Hf O O O O O O O Hf O O Hf O O O O O Hf O Hf O O O O O O O Hf O Hf O Hf Hf O O O Hf O Hf Hf O Hg Hg Hg O O O Dy O O Dy Hg O O Dy Dy O O", "tags": "111001111100101010001101100110101000101010111000011100101001101101110101111211211211111112111211211121221121112122111221211122121221121121112211111111111111111111", "positions_angstrom": [[0.639, 1.011, 13.023], [1.253, 9.007, 10.901], [4.399, 0.893, 12.1], [3.596, 3.694, 6.663], [5.059, 10.08, 8.483], [3.699, 2.222, 16.581], [1.35, 3.943, 12.87], [9.959, 0.329, 12.192], [2.929, 8.714, 15.695], [2.234, 8.077, 11.78], [6.963, 6.134, 8.25], [6.933, 4.547, 8.541], [-0.292, 9.562, 11.106], [4.485, 0.013, 5.272], [4.342, 4.649, 10.692], [4.47, 0.942, 7.787], [0.397, 2.622, 13.257], [0.477, 1.61, 7.93], [4.698, 9.013, 7.335], [1.615, 8.083, 7.122], [2.832, 3.249, 12.587], [10.319, 5.876, 9.38], [4.222, 6.594, 6.616], [5.263, 2.668, 16.664], [9.22, 3.624, 10.047], [10.227, 4.294, 7.272], [6.672, 10.283, 8.649], [4.563, 9.888, 11.477], [1.891, 0.919, 12.016], [5.058, 1.201, 6.269], [9.248, 5.728, 15.422], [3.952, 9.093, 5.871], [9.884, 10.333, 9.713], [4.401, 7.62, 5.335], [2.312, 8.982, 5.912], [0.42, 6.954, 7.049], [2.986, 6.847, 11.007], [8.428, 6.353, 7.548], [4.483, 3.37, 9.701], [5.656, 6.439, 7.358], [1.412, 7.572, 13.061], [4.059, 3.789, 8.21], [3.151, 1.879, 11.744], [3.404, 2.268, 10.216], [7.542, 3.435, 9.55], [4.502, 2.638, 5.819], [7.608, 0.792, 7.75], [0.862, 3.185, 7.747], [8.03, 2.126, 8.622], [7.101, 6.044, 11.223], [7.677, 0.742, 17.479], [0.128, 4.429, 10.059], [9.959, 5.845, 7.788], [2.048, 3.235, 6.647], [9.339, 8.433, 11.794], [10.395, 0.1, 8.184], [7.127, 6.772, 9.749], [1.39, 3.783, 9.174], [3.802, 5.15, 6.014], [4.311, 9.799, 9.878], [6.158, 9.601, 11.624], [8.996, 0.065, 7.321], [1.192, 4.874, 14.142], [4.161, 5.924, 11.678], [0.916, 9.347, 7.923], [8.076, 4.621, 15.632], [5.97, 2.65, 9.851], [8.175, 6.196, 12.404], [6.688, 1.162, 6.434], [0.704, 4.625, 11.561], [2.917, 7.122, 7.53], [7.147, 4.384, 11.032], [3.196, 5.043, 19.704], [1.787, 9.655, 17.946], [4.341, 0.095, 18.72], [5.96, 0.095, 24.484], [9.531, 0.525, 18.45], [8.752, 3.248, 14.895], [7.89, 5.871, 22.844], [0.651, 3.485, 19.924], [0.796, 0.453, 14.519], [9.154, 3.831, 22.103], [9.682, 9.575, 16.965], [6.171, 10.118, 19.693], [4.535, 6.702, 19.916], [7.92, 4.341, 17.244], [1.864, 8.283, 19.419], [7.042, 2.693, 18.402], [-0.567, 2.308, 21.077], [4.487, 5.671, 23.354], [2.81, 7.404, 20.989], [4.794, 2.166, 21.562], [0.01, 8.23, 20.0], [2.8, 9.263, 23.312], [7.712, 9.1, 16.678], [9.557, 5.779, 21.453], [6.826, 7.449, 22.138], [2.568, 10.011, 20.393], [2.892, 2.845, 17.874], [5.917, 2.602, 13.518], [5.872, 4.673, 24.328], [5.94, 1.76, 19.763], [-0.408, 7.372, 22.608], [4.72, 9.714, 23.294], [7.569, 5.949, 18.874], [8.311, 7.264, 17.411], [6.634, 2.538, 22.394], [7.16, 4.196, 19.705], [8.28, 8.435, 14.777], [5.682, 8.334, 20.589], [1.212, 2.334, 22.229], [0.701, 4.547, 16.957], [1.964, 0.406, 22.057], [5.285, 7.742, 23.464], [5.411, 5.946, 21.581], [-0.323, 6.329, 17.238], [2.941, 2.83, 15.281], [5.605, 0.127, 21.677], [3.846, 3.958, 22.331], [3.286, 0.658, 16.59], [2.733, 6.403, 23.856], [2.12, 3.943, 21.192], [3.724, 7.9, 18.457], [1.095, 9.622, 16.08], [7.768, 9.129, 22.755], [9.112, 0.663, 22.199], [9.661, 5.667, 19.186], [8.124, 2.258, 24.434], [8.083, 7.074, 20.559], [1.06, 5.497, 21.822], [3.68, 1.149, 22.88], [2.37, 0.976, 18.849], [6.195, 8.913, 17.993], [7.402, 0.787, 23.315], [6.703, 5.027, 14.895], [9.416, 9.179, 21.487], [7.526, 3.914, 23.529], [8.259, 9.946, 19.81], [3.102, 2.104, 20.416], [5.66, 6.04, 18.484], [1.683, 7.53, 22.612], [0.678, 9.461, 22.36], [4.309, 9.347, 17.149], [2.5, 4.92, 17.83], [3.554, 5.392, 16.238], [7.118, 1.23, 11.542], [7.134, 8.799, 13.192], [5.937, 0.944, 14.642], [5.874, 9.711, 15.667], [8.791, 2.21, 19.299], [0.44, 0.744, 19.975], [4.713, 4.172, 14.635], [5.652, 6.578, 11.771], [3.547, 8.947, 12.284], [2.458, 6.743, 14.874], [7.988, 3.672, 13.018], [0.57, 1.322, 17.248], [3.796, 5.697, 13.248], [9.744, 7.112, 13.65], [0.574, 2.848, 15.651], [0.496, 7.663, 15.668], [1.492, 6.721, 18.034]]}, "notes_on_the_results": {"known_limit": "Where our DFT code holds a lanthanide's 4f shell in the core, it uses pslibrary's PAW files with an added f projector. That projector was set by agreement with VASP, so a repeat in VASP isn't wholly independent. "}, "run_times": ["melt and quench of 2 cells with the learned potential PET-MAD, 64 runs (162 atoms): 2,277 to 5,205 s each on 4 vCPUs (AMD EPYC, Intel Xeon).", "r²SCAN relaxation in our DFT code, 122 runs (162 atoms): 187 to 1,549 s each on 16 vCPUs (AMD EPYC, Intel Xeon).", "HSE06 single point in our DFT code, 3 runs (162 atoms): 560 to 1,473 s each on 16 vCPUs (AMD EPYC, Intel Xeon)."]}